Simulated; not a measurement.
{"series": "added X (6.3 per nm², or 1/3 for each (1×1) cell of the unreconstructed face), on bare Co(0001)", "what_changes": "the halogen X", "about": "These values are gathered from the members' own records, and the series may have further members that aren't given here. A pair of members is compared in the methods that have both. The methods disagree on it if two put it in opposite orders, each by more than any stated margin, and it's otherwise too close to tell if one is within that margin. Signs are counted likewise. A percentage is null where the mean size is within the margin. Agreement between methods doesn't show that they're right.", "quantities": [{"quantity": "the mean energy of 1/2 X₂(g) → X(surface), in eV", "methods_and_checks": ["r²SCAN+rVV10, on the lowest structures that a search on learned potentials and DFT's relaxations found. A mean or a change counts from the starting surface. The cell keeps the untreated lattice, so a modified layer can be strained. Energies have no zero-point, thermal or spin–orbit terms, and none is a barrier. Against measurements, r²SCAN+rVV10 overbound atoms on metals by a mean 12% of their bonds (28% for halogens), where RPBE erred by 5%, and its shifts of levels were off by 38%. Both missed our marks."], "members": [{"member": "F", "note": "The added atoms lie on the surface, and break none of its back bonds. Its own record lists a doubt.", "r²SCAN+rVV10": -3.73, "RPBE": -2.81, "rev-vdW-DF2": -3.17}, {"member": "Cl", "note": "The added atoms lie on the surface, and break none of its back bonds.", "r²SCAN+rVV10": -2.66, "RPBE": -1.85, "rev-vdW-DF2": -2.36}], "agreement": {"margin": 0.03, "RPBE against r²SCAN+rVV10": {"on_each_member's_sign": {"agree": 2, "disagree": 0}, "on_each_pair's_order": {"agree": 1, "disagree": 0}, "mean_difference": 0.865, "mean_absolute_difference_as_percent_of_the_mean_size": 27.1, "mean_absolute_difference_in_changes_between_members_as_percent_of_their_mean_size": 10.3}, "rev-vdW-DF2 against r²SCAN+rVV10": {"on_each_member's_sign": {"agree": 2, "disagree": 0}, "on_each_pair's_order": {"agree": 1, "disagree": 0}, "mean_difference": 0.43, "mean_absolute_difference_as_percent_of_the_mean_size": 13.5, "mean_absolute_difference_in_changes_between_members_as_percent_of_their_mean_size": 24.3}}}, {"quantity": "the change of the work function, in eV", "methods_and_checks": ["r²SCAN+rVV10, on the lowest structures that a search on learned potentials and DFT's relaxations found. A mean or a change counts from the starting surface. The cell keeps the untreated lattice, so a modified layer can be strained. Energies have no zero-point, thermal or spin–orbit terms, and none is a barrier. Against measurements, r²SCAN+rVV10 overbound atoms on metals by a mean 12% of their bonds (28% for halogens), where RPBE erred by 5%, and its shifts of levels were off by 38%. Both missed our marks."], "members": [{"member": "F", "note": "Its own record lists a doubt.", "r²SCAN+rVV10": 0.79, "RPBE": 0.7, "rev-vdW-DF2": 0.72}, {"member": "Cl", "r²SCAN+rVV10": 0.06, "RPBE": 0.14, "rev-vdW-DF2": 0.06}], "agreement": {"margin": 0.03, "RPBE against r²SCAN+rVV10": {"on_each_member's_sign": {"agree": 2, "disagree": 0}, "on_each_pair's_order": {"agree": 1, "disagree": 0}, "mean_difference": -0.005, "mean_absolute_difference_as_percent_of_the_mean_size": 20.0, "mean_absolute_difference_in_changes_between_members_as_percent_of_their_mean_size": 23.3}, "rev-vdW-DF2 against r²SCAN+rVV10": {"on_each_member's_sign": {"agree": 2, "disagree": 0}, "on_each_pair's_order": {"agree": 1, "disagree": 0}, "mean_difference": -0.035, "mean_absolute_difference_as_percent_of_the_mean_size": 8.2, "mean_absolute_difference_in_changes_between_members_as_percent_of_their_mean_size": 9.6}}}, {"quantity": "the energy to take off Co(g), in eV", "methods_and_checks": ["r²SCAN+rVV10. Each value is one local removal from the lowest structure that a search found, with ligands from within 5 Å. What stays behind was only relaxed, so a value is an upper bound, and can jump by several eV between members with the atom that was within reach and how well its hole heals. All the methods share those structures, so their agreement doesn't make such a jump a trend in etching. None has been checked against a measurement. The cell keeps the untreated lattice, so a modified layer can be strained. Energies have no zero-point, thermal or spin–orbit terms, and none is a barrier."], "members": [{"member": "F", "note": "Bonds cut: 9 Co–Co and 1 Co–F. Its own record lists a doubt.", "r²SCAN+rVV10": 5.74, "RPBE": 4.93, "rev-vdW-DF2": 5.97}, {"member": "Cl", "note": "Bonds cut: 9 Co–Co and 1 Co–Cl.", "r²SCAN+rVV10": 5.87, "RPBE": 5.14, "rev-vdW-DF2": 6.18}], "agreement": {"margin": 0.03, "all methods": {"on_each_member's_sign": {"agree": 2, "disagree": 0}, "on_each_pair's_order": {"agree": 1, "disagree": 0}}, "RPBE against r²SCAN+rVV10": {"on_each_member's_sign": {"agree": 2, "disagree": 0}, "on_each_pair's_order": {"agree": 1, "disagree": 0}, "mean_difference": -0.77, "mean_absolute_difference_as_percent_of_the_mean_size": 13.3, "mean_absolute_difference_in_changes_between_members_as_percent_of_their_mean_size": 61.5}, "rev-vdW-DF2 against r²SCAN+rVV10": {"on_each_member's_sign": {"agree": 2, "disagree": 0}, "on_each_pair's_order": {"agree": 1, "disagree": 0}, "mean_difference": 0.27, "mean_absolute_difference_as_percent_of_the_mean_size": 4.7, "mean_absolute_difference_in_changes_between_members_as_percent_of_their_mean_size": 61.5}}}, {"quantity": "the energy to take off CoX₂(g), in eV", "methods_and_checks": ["r²SCAN+rVV10. Each value is one local removal from the lowest structure that a search found, with ligands from within 5 Å. What stays behind was only relaxed, so a value is an upper bound, and can jump by several eV between members with the atom that was within reach and how well its hole heals. All the methods share those structures, so their agreement doesn't make such a jump a trend in etching. None has been checked against a measurement. The cell keeps the untreated lattice, so a modified layer can be strained. Energies have no zero-point, thermal or spin–orbit terms, and none is a barrier."], "members": [{"member": "F", "note": "Bonds cut: 9 Co–Co and 5 Co–F. It had 2 of its 2 ligands already. Its own record lists a doubt.", "r²SCAN+rVV10": 4.72, "RPBE": 2.65, "rev-vdW-DF2": 4.11}, {"member": "Cl", "note": "Bonds cut: 5 Co–Cl and 9 Co–Co. It had 1 of its 2 ligands, and took 1 from other atoms.", "r²SCAN+rVV10": 5.63, "RPBE": 3.9, "rev-vdW-DF2": 5.79}], "agreement": {"margin": 0.03, "all methods": {"on_each_member's_sign": {"agree": 2, "disagree": 0}, "on_each_pair's_order": {"agree": 1, "disagree": 0}}, "RPBE against r²SCAN+rVV10": {"on_each_member's_sign": {"agree": 2, "disagree": 0}, "on_each_pair's_order": {"agree": 1, "disagree": 0}, "mean_difference": -1.9, "mean_absolute_difference_as_percent_of_the_mean_size": 36.7, "mean_absolute_difference_in_changes_between_members_as_percent_of_their_mean_size": 37.4}, "rev-vdW-DF2 against r²SCAN+rVV10": {"on_each_member's_sign": {"agree": 2, "disagree": 0}, "on_each_pair's_order": {"agree": 1, "disagree": 0}, "mean_difference": -0.225, "mean_absolute_difference_as_percent_of_the_mean_size": 7.4, "mean_absolute_difference_in_changes_between_members_as_percent_of_their_mean_size": 84.6}}}, {"quantity": "the energy to take off CoX₃(g), in eV", "methods_and_checks": ["r²SCAN+rVV10. Each value is one local removal from the lowest structure that a search found, with ligands from within 5 Å. What stays behind was only relaxed, so a value is an upper bound, and can jump by several eV between members with the atom that was within reach and how well its hole heals. All the methods share those structures, so their agreement doesn't make such a jump a trend in etching. None has been checked against a measurement. The cell keeps the untreated lattice, so a modified layer can be strained. Energies have no zero-point, thermal or spin–orbit terms, and none is a barrier."], "members": [{"member": "F", "note": "Bonds cut: 9 Co–Co and 6 Co–F. It had 3 of its 3 ligands already. Its own record lists a doubt.", "r²SCAN+rVV10": 5.72, "RPBE": 3.31, "rev-vdW-DF2": 4.93}, {"member": "Cl", "note": "Bonds cut: 8 Co–Cl and 9 Co–Co. It had 1 of its 3 ligands, and took 2 from other atoms. With the rest in its lowest known form it would be 6.78 eV in r²SCAN+rVV10. Its own record lists a doubt.", "r²SCAN+rVV10": 6.93, "RPBE": 4.64, "rev-vdW-DF2": 6.81}], "agreement": {"margin": 0.03, "all methods": {"on_each_member's_sign": {"agree": 2, "disagree": 0}, "on_each_pair's_order": {"agree": 1, "disagree": 0}}, "RPBE against r²SCAN+rVV10": {"on_each_member's_sign": {"agree": 2, "disagree": 0}, "on_each_pair's_order": {"agree": 1, "disagree": 0}, "mean_difference": -2.35, "mean_absolute_difference_as_percent_of_the_mean_size": 37.2, "mean_absolute_difference_in_changes_between_members_as_percent_of_their_mean_size": 9.9}, "rev-vdW-DF2 against r²SCAN+rVV10": {"on_each_member's_sign": {"agree": 2, "disagree": 0}, "on_each_pair's_order": {"agree": 1, "disagree": 0}, "mean_difference": -0.455, "mean_absolute_difference_as_percent_of_the_mean_size": 7.2, "mean_absolute_difference_in_changes_between_members_as_percent_of_their_mean_size": 55.4}}}]}